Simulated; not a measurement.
{"material": "amorphous Zr₀.₆Ta₀.₄O₂.₂ on GaN", "family": "amorphous insulators on GaN and silicon carbide", "design": {"channel": "GaN", "host": "Zr", "guest": "Ta", "share": 0.4, "nitrogen": 0}, "what": "one periodic stack of amorphous Zr₀.₆Ta₀.₄O₂.₂ and GaN(0001), with two interfaces", "formula": "Ga120Ta12Zr18H18N120O75", "method": "Quenched from the melt with the learned potential PET-MAD, and partly relaxed in r²SCAN with the channel's inner planes held. The barriers use this stack's line-up, HSE06 edges for the channel, and dielectric-dependent PBE0 edges for the vibrating glass. The channel is two mirrored halves, whose backs are capped with hydrogen and face each other across a gap.", "check_against_measurements": {"summary": "Barriers for holes were compared with 18 photoemission values from three groups, mostly of simple oxides on GaN. A change of insulator within one group's values was 0.63 eV off, against 1.03 eV for predicting no change, but among the metal oxides alone it was hardly better than predicting no change. Barriers for electrons failed the same check (1.6 eV off, no better than no change), and oxynitrides, the interface's own dipole and the other properties are unchecked.", "properties": {"barrier for holes": {"bar": "missed, with an error in a change of 0.63 eV, where 0.5 was allowed and predicting no change gives 1.03", "least_change_taken_as_resolved": "0.65 eV"}}, "failed": {"barrier for electrons": "an error in a change of 1.63 eV, against a bar of 0.50 and 1.60 for predicting no change"}}, "known_limit": "Against 12 measured cases on GaN and SiC, ten of this method's conduction edges were within about 0.8 eV, as often high as low. MgO's was about 3 eV too low, and that of an oxide of Al and Ti 1.5 eV too high. So a change in the barrier for electrons between insulators was no better than predicting none.", "caveats": ["By our own rule, a cell is partly crystallised if its cations' strongest Bragg peak is over half a perfect crystal's. Glassy ones have 0.15 to 0.4 of it, and some lie between.", "The hybrid's gaps of these glasses can miss those of real films by about 2 eV either way. Silica's is 9.9 eV against a measured 8.9 (Afanas'ev and Stesmans, 2000), and MgO's barriers on GaN are 2.3 eV for holes and 0.1 for electrons, against a measured 1.2 and 2.8 (Supardan and colleagues, 2019)."], "against_photoemission": "This very pair wasn't compared. In the check's ZrO₂ on GaN, the insulator's conduction edge over the channel's valence edge is 0.32 eV below one group's measured value, and the barrier for holes is 0.75 eV above one group's measured value. This design may miss by another amount.", "quench_ps": 13.8, "partly_crystallised": false, "strongest_bragg_peak_of_the_cations": 0.305, "barriers_ev": {"electrons": 1.496, "holes": 0.837}, "r2scan_gap_at_one_k_point_ev": 2.393, "largest_force_left_ev_angstrom": 0.319, "structure_from_learned_potential": {"lattice_angstrom": [[9.567, 5.524, 0.0], [-9.567, 5.524, 0.0], [0.0, 0.0, 44.261]], "sites_fractional": [["Ga", 0.0048, 0.5033, 0.6332], ["Ga", 0.1711, 0.8359, 0.6344], ["Ga", 0.0056, 0.0035, 0.6323], ["Ga", 0.1704, 0.337, 0.6344], ["Ga", 0.3396, 0.6711, 0.6337], ["Ga", 0.3361, 0.1713, 0.6341], ["Ga", 0.4999, 0.5015, 0.634], ["Ga", 0.6683, 0.8375, 0.631], ["Ga", 0.5062, 0.0085, 0.6337], ["Ga", 0.668, 0.3355, 0.6339], ["Ga", 0.8343, 0.6688, 0.6345], ["Ga", 0.8363, 0.1706, 0.6328], ["N", 0.1725, 0.6714, 0.6194], ["N", 0.3361, 0.0043, 0.6196], ["N", 0.1701, 0.1705, 0.619], ["N", 0.3356, 0.5041, 0.6191], ["N", 0.5025, 0.8403, 0.6186], ["N", 0.5019, 0.337, 0.6193], ["N", 0.6679, 0.6675, 0.6194], ["N", 0.8383, 0.0028, 0.6184], ["N", 0.6706, 0.1714, 0.6187], ["N", 0.8354, 0.5029, 0.6202], ["N", 0.0027, 0.8334, 0.62], ["N", 0.0043, 0.3362, 0.6193], ["Ga", 0.1678, 0.6676, 0.5754], ["Ga", 0.3337, 0.0006, 0.5756], ["Ga", 0.1676, 0.1676, 0.5752], ["Ga", 0.3336, 0.5005, 0.5753], ["Ga", 0.4997, 0.8343, 0.5749], ["Ga", 0.5001, 0.3337, 0.5754], ["Ga", 0.6667, 0.666, 0.5753], ["Ga", 0.8343, 0.0006, 0.5747], ["Ga", 0.6669, 0.1671, 0.575], ["Ga", 0.8334, 0.5002, 0.5757], ["Ga", 0.0004, 0.8329, 0.5755], ["Ga", 0.001, 0.3337, 0.5754], ["N", 0.0, 0.5, 0.5608], ["N", 0.1667, 0.8333, 0.5608], ["N", 0.0, 0.0, 0.5608], ["N", 0.1667, 0.3333, 0.5608], ["N", 0.3333, 0.6667, 0.5608], ["N", 0.3333, 0.1667, 0.5608], ["N", 0.5, 0.5, 0.5608], ["N", 0.6667, 0.8333, 0.5608], ["N", 0.5, 0.0, 0.5608], ["N", 0.6667, 0.3333, 0.5608], ["N", 0.8333, 0.6667, 0.5608], ["N", 0.8333, 0.1667, 0.5608], ["Ga", 0.0, 0.5, 0.5166], ["Ga", 0.1667, 0.8333, 0.5166], ["Ga", 0.0, 0.0, 0.5166], ["Ga", 0.1667, 0.3333, 0.5166], ["Ga", 0.3333, 0.6667, 0.5166], ["Ga", 0.3333, 0.1667, 0.5166], ["Ga", 0.5, 0.5, 0.5166], ["Ga", 0.6667, 0.8333, 0.5166], ["Ga", 0.5, 0.0, 0.5166], ["Ga", 0.6667, 0.3333, 0.5166], ["Ga", 0.8333, 0.6667, 0.5166], ["Ga", 0.8333, 0.1667, 0.5166], ["N", 0.1667, 0.6667, 0.5021], ["N", 0.3333, 1.0, 0.5021], ["N", 0.1667, 0.1667, 0.5021], ["N", 0.3333, 0.5, 0.5021], ["N", 0.5, 0.8333, 0.5021], ["N", 0.5, 0.3333, 0.5021], ["N", 0.6667, 0.6667, 0.5021], ["N", 0.8333, 1.0, 0.5021], ["N", 0.6667, 0.1667, 0.5021], ["N", 0.8333, 0.5, 0.5021], ["N", 0.0, 0.8333, 0.5021], ["N", 1.0, 0.3333, 0.5021], ["Ga", 0.1667, 0.6667, 0.4579], ["Ga", 0.3333, 1.0, 0.4579], ["Ga", 0.1667, 0.1667, 0.4579], ["Ga", 0.3333, 0.5, 0.4579], ["Ga", 0.5, 0.8333, 0.4579], ["Ga", 0.5, 0.3333, 0.4579], ["Ga", 0.6667, 0.6667, 0.4579], ["Ga", 0.8333, 1.0, 0.4579], ["Ga", 0.6667, 0.1667, 0.4579], ["Ga", 0.8333, 0.5, 0.4579], ["Ga", 0.0, 0.8333, 0.4579], ["Ga", 1.0, 0.3333, 0.4579], ["N", 0.0, 0.5, 0.4434], ["N", 0.1667, 0.8333, 0.4434], ["N", 0.0, 0.0, 0.4434], ["N", 0.1667, 0.3333, 0.4434], ["N", 0.3333, 0.6667, 0.4434], ["N", 0.3333, 0.1667, 0.4434], ["N", 0.5, 0.5, 0.4434], ["N", 0.6667, 0.8333, 0.4434], ["N", 0.5, 0.0, 0.4434], ["N", 0.6667, 0.3333, 0.4434], ["N", 0.8333, 0.6667, 0.4434], ["N", 0.8333, 0.1667, 0.4434], ["Ga", 0.0, 0.5, 0.3992], ["Ga", 0.1667, 0.8333, 0.3992], ["Ga", 0.0, 0.0, 0.3992], ["Ga", 0.1667, 0.3333, 0.3992], ["Ga", 0.3333, 0.6667, 0.3992], ["Ga", 0.3333, 0.1667, 0.3992], ["Ga", 0.5, 0.5, 0.3992], ["Ga", 0.6667, 0.8333, 0.3992], ["Ga", 0.5, 0.0, 0.3992], ["Ga", 0.6667, 0.3333, 0.3992], ["Ga", 0.8333, 0.6667, 0.3992], ["Ga", 0.8333, 0.1667, 0.3992], ["N", 0.1667, 0.6667, 0.3847], ["N", 0.3333, 1.0, 0.3847], ["N", 0.1667, 0.1667, 0.3847], ["N", 0.3333, 0.5, 0.3847], ["N", 0.5, 0.8333, 0.3847], ["N", 0.5, 0.3333, 0.3847], ["N", 0.6667, 0.6667, 0.3847], ["N", 0.8333, 1.0, 0.3847], ["N", 0.6667, 0.1667, 0.3847], ["N", 0.8333, 0.5, 0.3847], ["N", 0.0, 0.8333, 0.3847], ["N", 1.0, 0.3333, 0.3847], ["H", 0.3333, 1.0, 0.3617], ["H", 0.1667, 0.1667, 0.3617], ["H", 0.3333, 0.5, 0.3617], ["H", 0.5, 0.8333, 0.3617], ["H", 0.6667, 0.6667, 0.3617], ["H", 0.6667, 0.1667, 0.3617], ["H", 0.8333, 0.5, 0.3617], ["H", 0.0, 0.8333, 0.3617], ["H", 1.0, 0.3333, 0.3617], ["Ga", 0.9953, 0.4993, 0.9997], ["Ga", 0.1675, 0.8322, 0.9993], ["Ga", 0.0004, 0.9969, 0.9982], ["Ga", 0.1649, 0.3284, 0.0021], ["Ga", 0.3272, 0.6597, 0.9979], ["Ga", 0.3304, 0.1662, 0.0006], ["Ga", 0.5005, 0.5007, 0.0075], ["Ga", 0.6669, 0.8401, 0.9982], ["Ga", 0.4967, 0.9973, 0.0025], ["Ga", 0.6667, 0.3351, 0.9997], ["Ga", 0.8357, 0.6673, 0.997], ["Ga", 0.8309, 0.1688, 0.0009], ["N", 0.1652, 0.6649, 0.014], ["N", 0.3304, 0.9986, 0.0151], ["N", 0.1633, 0.1607, 0.0154], ["N", 0.3329, 0.4994, 0.0154], ["N", 0.4949, 0.8264, 0.0139], ["N", 0.4984, 0.3329, 0.015], ["N", 0.6685, 0.6714, 0.0123], ["N", 0.8352, 0.0018, 0.0138], ["N", 0.6622, 0.1676, 0.0155], ["N", 0.8312, 0.5017, 0.0149], ["N", 0.0001, 0.8303, 0.0138], ["N", 0.9997, 0.3348, 0.0142], ["Ga", 0.1665, 0.6668, 0.0581], ["Ga", 0.3323, 0.9992, 0.0589], ["Ga", 0.1658, 0.1647, 0.0588], ["Ga", 0.332, 0.5006, 0.0596], ["Ga", 0.4991, 0.8315, 0.0582], ["Ga", 0.5, 0.3314, 0.0595], ["Ga", 0.6698, 0.6697, 0.0585], ["Ga", 0.8345, 0.0005, 0.058], ["Ga", 0.6663, 0.1672, 0.0591], ["Ga", 0.8335, 0.5008, 0.0584], ["Ga", 0.0004, 0.833, 0.0578], ["Ga", 0.9996, 0.3339, 0.0586], ["N", 0.0, 0.5, 0.0731], ["N", 0.1667, 0.8333, 0.0731], ["N", 0.0, 0.0, 0.0731], ["N", 0.1667, 0.3333, 0.0731], ["N", 0.3333, 0.6667, 0.0731], ["N", 0.3333, 0.1667, 0.0731], ["N", 0.5, 0.5, 0.0731], ["N", 0.6667, 0.8333, 0.0731], ["N", 0.5, 0.0, 0.0731], ["N", 0.6667, 0.3333, 0.0731], ["N", 0.8333, 0.6667, 0.0731], ["N", 0.8333, 0.1667, 0.0731], ["Ga", 0.0, 0.5, 0.1174], ["Ga", 0.1667, 0.8333, 0.1174], ["Ga", 0.0, 0.0, 0.1174], ["Ga", 0.1667, 0.3333, 0.1174], ["Ga", 0.3333, 0.6667, 0.1174], ["Ga", 0.3333, 0.1667, 0.1174], ["Ga", 0.5, 0.5, 0.1174], ["Ga", 0.6667, 0.8333, 0.1174], ["Ga", 0.5, 0.0, 0.1174], ["Ga", 0.6667, 0.3333, 0.1174], ["Ga", 0.8333, 0.6667, 0.1174], ["Ga", 0.8333, 0.1667, 0.1174], ["N", 0.1667, 0.6667, 0.1318], ["N", 0.3333, 1.0, 0.1318], ["N", 0.1667, 0.1667, 0.1318], ["N", 0.3333, 0.5, 0.1318], ["N", 0.5, 0.8333, 0.1318], ["N", 0.5, 0.3333, 0.1318], ["N", 0.6667, 0.6667, 0.1318], ["N", 0.8333, 1.0, 0.1318], ["N", 0.6667, 0.1667, 0.1318], ["N", 0.8333, 0.5, 0.1318], ["N", 0.0, 0.8333, 0.1318], ["N", 1.0, 0.3333, 0.1318], ["Ga", 0.1667, 0.6667, 0.176], ["Ga", 0.3333, 1.0, 0.176], ["Ga", 0.1667, 0.1667, 0.176], ["Ga", 0.3333, 0.5, 0.176], ["Ga", 0.5, 0.8333, 0.176], ["Ga", 0.5, 0.3333, 0.176], ["Ga", 0.6667, 0.6667, 0.176], ["Ga", 0.8333, 1.0, 0.176], ["Ga", 0.6667, 0.1667, 0.176], ["Ga", 0.8333, 0.5, 0.176], ["Ga", 0.0, 0.8333, 0.176], ["Ga", 1.0, 0.3333, 0.176], ["N", 0.0, 0.5, 0.1905], ["N", 0.1667, 0.8333, 0.1905], ["N", 0.0, 0.0, 0.1905], ["N", 0.1667, 0.3333, 0.1905], ["N", 0.3333, 0.6667, 0.1905], ["N", 0.3333, 0.1667, 0.1905], ["N", 0.5, 0.5, 0.1905], ["N", 0.6667, 0.8333, 0.1905], ["N", 0.5, 0.0, 0.1905], ["N", 0.6667, 0.3333, 0.1905], ["N", 0.8333, 0.6667, 0.1905], ["N", 0.8333, 0.1667, 0.1905], ["Ga", 0.0, 0.5, 0.2347], ["Ga", 0.1667, 0.8333, 0.2347], ["Ga", 0.0, 0.0, 0.2347], ["Ga", 0.1667, 0.3333, 0.2347], ["Ga", 0.3333, 0.6667, 0.2347], ["Ga", 0.3333, 0.1667, 0.2347], ["Ga", 0.5, 0.5, 0.2347], ["Ga", 0.6667, 0.8333, 0.2347], ["Ga", 0.5, 0.0, 0.2347], ["Ga", 0.6667, 0.3333, 0.2347], ["Ga", 0.8333, 0.6667, 0.2347], ["Ga", 0.8333, 0.1667, 0.2347], ["N", 0.1667, 0.6667, 0.2492], ["N", 0.3333, 1.0, 0.2492], ["N", 0.1667, 0.1667, 0.2492], ["N", 0.3333, 0.5, 0.2492], ["N", 0.5, 0.8333, 0.2492], ["N", 0.5, 0.3333, 0.2492], ["N", 0.6667, 0.6667, 0.2492], ["N", 0.8333, 1.0, 0.2492], ["N", 0.6667, 0.1667, 0.2492], ["N", 0.8333, 0.5, 0.2492], ["N", 0.0, 0.8333, 0.2492], ["N", 1.0, 0.3333, 0.2492], ["H", 0.3333, 1.0, 0.2722], ["H", 0.1667, 0.1667, 0.2722], ["H", 0.3333, 0.5, 0.2722], ["H", 0.5, 0.8333, 0.2722], ["H", 0.6667, 0.6667, 0.2722], ["H", 0.6667, 0.1667, 0.2722], ["H", 0.8333, 0.5, 0.2722], ["H", 0.0, 0.8333, 0.2722], ["H", 1.0, 0.3333, 0.2722], ["O", 0.9308, 0.4025, 0.8478], ["O", 0.3047, 0.7444, 0.8992], ["Ta", 0.9412, 0.8267, 0.8127], ["Zr", 0.3583, 0.8503, 0.6998], ["O", 0.2566, 0.2408, 0.837], ["Ta", 0.5837, 0.5953, 0.885], ["O", 0.1919, 0.3135, 0.9627], ["O", 0.1883, 0.9782, 0.905], ["O", 0.8391, 0.3833, 0.786], ["O", 0.3339, 0.1767, 0.6762], ["O", 0.2682, 0.5321, 0.8504], ["O", 0.5403, 0.1064, 0.9115], ["O", 0.3718, 0.1311, 0.8634], ["O", 0.8312, 0.1508, 0.6734], ["Zr", 0.7453, 0.8956, 0.7663], ["O", 0.3786, 0.7014, 0.6751], ["O", 0.5401, 0.7222, 0.8626], ["O", 0.644, 0.3138, 0.6748], ["O", 0.5018, 0.0229, 0.6761], ["O", 0.9838, 0.9947, 0.8903], ["Zr", 0.17, 0.0077, 0.7049], ["Ta", 0.808, 0.494, 0.9305], ["O", 0.9898, 0.6686, 0.9119], ["Ta", 0.4507, 0.2906, 0.8262], ["Zr", 0.3505, 0.0251, 0.9342], ["O", 0.3562, 0.8465, 0.785], ["O", 0.1098, 0.4545, 0.9089], ["O", 0.8655, 0.6524, 0.832], ["Ta", 0.3575, 0.7058, 0.7646], ["O", 0.5379, 0.7169, 0.7768], ["Zr", 0.256, 0.4173, 0.9268], ["O", 0.3861, 0.4044, 0.7973], ["O", 0.9273, 0.9805, 0.7902], ["O", 0.8478, 0.1111, 0.9092], ["O", 0.0271, 0.5167, 0.6735], ["Zr", 0.8282, 0.2353, 0.7589], ["Zr", 0.8902, 0.1103, 0.8205], ["O", 0.6196, 0.4279, 0.8006], ["O", 0.9903, 0.3472, 0.7325], ["O", 0.5141, 0.4535, 0.8563], ["Zr", 0.9703, 0.8464, 0.9235], ["O", 0.6401, 0.5711, 0.731], ["Ta", 0.6635, 0.0303, 0.9372], ["Ta", 0.326, 0.3451, 0.7046], ["O", 0.2099, 0.7373, 0.8396], ["O", 0.2804, 0.6065, 0.9576], ["Zr", 0.8448, 0.0076, 0.6947], ["O", 0.0021, 0.8557, 0.7265], ["Zr", 0.1487, 0.6479, 0.9316], ["O", 0.0211, 0.2703, 0.7946], ["O", 0.6095, 0.9251, 0.8984], ["O", 0.3507, 0.0156, 0.7217], ["Zr", 0.8054, 0.4471, 0.8241], ["Zr", 0.9442, 0.3057, 0.8838], ["Ta", 0.3533, 0.7253, 0.8603], ["O", 0.2248, 0.6884, 0.7318], ["Zr", 0.5383, 0.6791, 0.7023], ["O", 0.793, 0.1779, 0.9611], ["Ta", 0.1788, 0.1094, 0.8732], ["O", 0.7592, 0.7789, 0.9004], ["O", 0.1967, 0.8343, 0.9564], ["O", 0.4882, 0.5053, 0.676], ["O", 0.1885, 0.181, 0.7241], ["O", 0.354, 0.162, 0.9599], ["O", 0.7324, 0.0562, 0.7888], ["O", 0.817, 0.3566, 0.9064], ["O", 0.8383, 0.0646, 0.737], ["O", 0.0124, 0.006, 0.6748], ["O", 0.0008, 0.9657, 0.9577], ["Ta", 0.5304, 0.1936, 0.7051], ["O", 0.1011, 0.953, 0.8395], ["O", 0.4588, 0.5448, 0.9161], ["O", 0.8931, 0.5626, 0.7305], ["O", 0.8262, 0.9124, 0.8414], ["O", 0.8404, 0.674, 0.9553], ["O", 0.6257, 0.2821, 0.8433], ["O", 0.4916, 0.9867, 0.9606], ["O", 0.4713, 0.3092, 0.7231], ["O", 0.6782, 0.3804, 0.9597], ["O", 0.0382, 0.2176, 0.8544], ["O", 0.7439, 0.8149, 0.7228], ["Zr", 0.57, 0.5436, 0.7742], ["Zr", 0.5674, 0.103, 0.8668], ["O", 0.4922, 0.8142, 0.728], ["O", 0.4517, 0.9273, 0.845], ["O", 0.2032, 0.3445, 0.6752], ["O", 0.6721, 0.8426, 0.6726], ["Zr", 0.0416, 0.5251, 0.7161], ["Ta", 0.7824, 0.9469, 0.8817], ["Ta", 0.8355, 0.6863, 0.718], ["O", 0.3748, 0.5105, 0.7287], ["O", 0.6596, 0.1988, 0.7325], ["O", 0.6968, 0.5224, 0.9025], ["O", 0.1914, 0.8516, 0.6766], ["Zr", 0.203, 0.3851, 0.8177], ["O", 0.2329, 0.2594, 0.8997], ["O", 0.3909, 0.1247, 0.8043], ["O", 0.6699, 0.8868, 0.9578], ["Zr", 0.2647, 0.9174, 0.8172], ["O", 0.7571, 0.1085, 0.8559], ["O", 0.9791, 0.5169, 0.9585], ["O", 0.2473, 0.5482, 0.7867], ["O", 0.8272, 0.6736, 0.6768], ["O", 0.0841, 0.8273, 0.791], ["O", 0.7719, 0.7221, 0.7821]]}, "structure_after_r2scan": {"lattice_angstrom": [[9.567, 5.524, 0.0], [-9.567, 5.524, 0.0], [0.0, 0.0, 44.261]], "sites_fractional": [["Ga", 0.0042, 0.5029, 0.6336], ["Ga", 0.1718, 0.8348, 0.6347], ["Ga", 0.0061, 0.0026, 0.6322], ["Ga", 0.1687, 0.3367, 0.6338], ["Ga", 0.3394, 0.6708, 0.6338], ["Ga", 0.3376, 0.1715, 0.634], ["Ga", 0.4998, 0.5008, 0.6335], ["Ga", 0.6687, 0.8375, 0.6306], ["Ga", 0.5063, 0.0078, 0.6347], ["Ga", 0.6678, 0.335, 0.6351], ["Ga", 0.8348, 0.6687, 0.6361], ["Ga", 0.8363, 0.17, 0.6332], ["N", 0.1723, 0.6705, 0.6195], ["N", 0.337, 0.0043, 0.62], ["N", 0.1713, 0.1705, 0.6191], ["N", 0.3352, 0.5036, 0.619], ["N", 0.5028, 0.8406, 0.6187], ["N", 0.5028, 0.3365, 0.6195], ["N", 0.6688, 0.6673, 0.6197], ["N", 0.8391, 0.0029, 0.6184], ["N", 0.6702, 0.1712, 0.6194], ["N", 0.8346, 0.5025, 0.6209], ["N", 0.0031, 0.8323, 0.6203], ["N", 0.003, 0.3359, 0.6193], ["Ga", 0.1678, 0.6675, 0.5755], ["Ga", 0.3339, 0.0006, 0.5758], ["Ga", 0.1677, 0.1676, 0.5752], ["Ga", 0.3335, 0.5006, 0.5752], ["Ga", 0.4997, 0.8346, 0.575], ["Ga", 0.5004, 0.3336, 0.5755], ["Ga", 0.6672, 0.666, 0.5754], ["Ga", 0.8345, 0.0009, 0.5747], ["Ga", 0.6667, 0.1671, 0.5754], ["Ga", 0.8331, 0.5002, 0.5761], ["Ga", 0.0003, 0.8325, 0.5757], ["Ga", 0.0007, 0.3337, 0.5753], ["N", 0.0, 0.5, 0.5608], ["N", 0.1667, 0.8333, 0.5608], ["N", 0.0, 0.0, 0.5608], ["N", 0.1667, 0.3333, 0.5608], ["N", 0.3333, 0.6667, 0.5608], ["N", 0.3333, 0.1667, 0.5608], ["N", 0.5, 0.5, 0.5608], ["N", 0.6667, 0.8333, 0.5608], ["N", 0.5, 0.0, 0.5608], ["N", 0.6667, 0.3333, 0.5608], ["N", 0.8333, 0.6667, 0.5608], ["N", 0.8333, 0.1667, 0.5608], ["Ga", 0.0, 0.5, 0.5166], ["Ga", 0.1667, 0.8333, 0.5166], ["Ga", 0.0, 0.0, 0.5166], ["Ga", 0.1667, 0.3333, 0.5166], ["Ga", 0.3333, 0.6667, 0.5166], ["Ga", 0.3333, 0.1667, 0.5166], ["Ga", 0.5, 0.5, 0.5166], ["Ga", 0.6667, 0.8333, 0.5166], ["Ga", 0.5, 0.0, 0.5166], ["Ga", 0.6667, 0.3333, 0.5166], ["Ga", 0.8333, 0.6667, 0.5166], ["Ga", 0.8333, 0.1667, 0.5166], ["N", 0.1667, 0.6667, 0.5021], ["N", 0.3333, 1.0, 0.5021], ["N", 0.1667, 0.1667, 0.5021], ["N", 0.3333, 0.5, 0.5021], ["N", 0.5, 0.8333, 0.5021], ["N", 0.5, 0.3333, 0.5021], ["N", 0.6667, 0.6667, 0.5021], ["N", 0.8333, 1.0, 0.5021], ["N", 0.6667, 0.1667, 0.5021], ["N", 0.8333, 0.5, 0.5021], ["N", 0.0, 0.8333, 0.5021], ["N", 1.0, 0.3333, 0.5021], ["Ga", 0.1667, 0.6667, 0.4579], ["Ga", 0.3333, 1.0, 0.4579], ["Ga", 0.1667, 0.1667, 0.4579], ["Ga", 0.3333, 0.5, 0.4579], ["Ga", 0.5, 0.8333, 0.4579], ["Ga", 0.5, 0.3333, 0.4579], ["Ga", 0.6667, 0.6667, 0.4579], ["Ga", 0.8333, 1.0, 0.4579], ["Ga", 0.6667, 0.1667, 0.4579], ["Ga", 0.8333, 0.5, 0.4579], ["Ga", 0.0, 0.8333, 0.4579], ["Ga", 1.0, 0.3333, 0.4579], ["N", 0.0, 0.5, 0.4434], ["N", 0.1667, 0.8333, 0.4434], ["N", 0.0, 0.0, 0.4434], ["N", 0.1667, 0.3333, 0.4434], ["N", 0.3333, 0.6667, 0.4434], ["N", 0.3333, 0.1667, 0.4434], ["N", 0.5, 0.5, 0.4434], ["N", 0.6667, 0.8333, 0.4434], ["N", 0.5, 0.0, 0.4434], ["N", 0.6667, 0.3333, 0.4434], ["N", 0.8333, 0.6667, 0.4434], ["N", 0.8333, 0.1667, 0.4434], ["Ga", 0.0, 0.5, 0.3992], ["Ga", 0.1667, 0.8333, 0.3992], ["Ga", 0.0, 0.0, 0.3992], ["Ga", 0.1667, 0.3333, 0.3992], ["Ga", 0.3333, 0.6667, 0.3992], ["Ga", 0.3333, 0.1667, 0.3992], ["Ga", 0.5, 0.5, 0.3992], ["Ga", 0.6667, 0.8333, 0.3992], ["Ga", 0.5, 0.0, 0.3992], ["Ga", 0.6667, 0.3333, 0.3992], ["Ga", 0.8333, 0.6667, 0.3992], ["Ga", 0.8333, 0.1667, 0.3992], ["N", 0.1667, 0.6667, 0.3847], ["N", 0.3333, 1.0, 0.3847], ["N", 0.1667, 0.1667, 0.3847], ["N", 0.3333, 0.5, 0.3847], ["N", 0.5, 0.8333, 0.3847], ["N", 0.5, 0.3333, 0.3847], ["N", 0.6667, 0.6667, 0.3847], ["N", 0.8333, 1.0, 0.3847], ["N", 0.6667, 0.1667, 0.3847], ["N", 0.8333, 0.5, 0.3847], ["N", 0.0, 0.8333, 0.3847], ["N", 1.0, 0.3333, 0.3847], ["H", 0.3333, 1.0, 0.3617], ["H", 0.1667, 0.1667, 0.3617], ["H", 0.3333, 0.5, 0.3617], ["H", 0.5, 0.8333, 0.3617], ["H", 0.6667, 0.6667, 0.3617], ["H", 0.6667, 0.1667, 0.3617], ["H", 0.8333, 0.5, 0.3617], ["H", 0.0, 0.8333, 0.3617], ["H", 1.0, 0.3333, 0.3617], ["Ga", 0.9935, 0.4961, 0.0002], ["Ga", 0.164, 0.8274, 0.999], ["Ga", 0.9985, 0.9936, 0.9972], ["Ga", 0.162, 0.3263, 0.0012], ["Ga", 0.3253, 0.6591, 0.9988], ["Ga", 0.3276, 0.1635, 0.0004], ["Ga", 0.4984, 0.4986, 0.0065], ["Ga", 0.6639, 0.839, 0.9968], ["Ga", 0.4956, 0.9961, 0.0026], ["Ga", 0.6642, 0.3323, 0.001], ["Ga", 0.8333, 0.6638, 0.9977], ["Ga", 0.8297, 0.1665, 0.0005], ["N", 0.1621, 0.6622, 0.0146], ["N", 0.3281, 0.9959, 0.0148], ["N", 0.1609, 0.1588, 0.0149], ["N", 0.3303, 0.4959, 0.0149], ["N", 0.4945, 0.8259, 0.0139], ["N", 0.4955, 0.3305, 0.0151], ["N", 0.6661, 0.6704, 0.0119], ["N", 0.8329, 0.9986, 0.013], ["N", 0.6618, 0.1652, 0.0156], ["N", 0.8296, 0.4992, 0.0154], ["N", 0.9983, 0.8281, 0.0138], ["N", 0.9974, 0.3316, 0.0145], ["Ga", 0.1658, 0.6666, 0.0583], ["Ga", 0.3318, 0.9988, 0.0586], ["Ga", 0.1652, 0.1645, 0.0585], ["Ga", 0.3315, 0.4999, 0.0593], ["Ga", 0.4994, 0.8317, 0.0581], ["Ga", 0.4994, 0.3314, 0.0594], ["Ga", 0.6692, 0.6696, 0.0582], ["Ga", 0.8341, 1.0, 0.0575], ["Ga", 0.6663, 0.1668, 0.0591], ["Ga", 0.8336, 0.5007, 0.0586], ["Ga", 0.0004, 0.833, 0.0577], ["Ga", 0.9993, 0.3334, 0.0585], ["N", 0.0, 0.5, 0.0731], ["N", 0.1667, 0.8333, 0.0731], ["N", 0.0, 0.0, 0.0731], ["N", 0.1667, 0.3333, 0.0731], ["N", 0.3333, 0.6667, 0.0731], ["N", 0.3333, 0.1667, 0.0731], ["N", 0.5, 0.5, 0.0731], ["N", 0.6667, 0.8333, 0.0731], ["N", 0.5, 0.0, 0.0731], ["N", 0.6667, 0.3333, 0.0731], ["N", 0.8333, 0.6667, 0.0731], ["N", 0.8333, 0.1667, 0.0731], ["Ga", 0.0, 0.5, 0.1174], ["Ga", 0.1667, 0.8333, 0.1174], ["Ga", 0.0, 0.0, 0.1174], ["Ga", 0.1667, 0.3333, 0.1174], ["Ga", 0.3333, 0.6667, 0.1174], ["Ga", 0.3333, 0.1667, 0.1174], ["Ga", 0.5, 0.5, 0.1174], ["Ga", 0.6667, 0.8333, 0.1174], ["Ga", 0.5, 0.0, 0.1174], ["Ga", 0.6667, 0.3333, 0.1174], ["Ga", 0.8333, 0.6667, 0.1174], ["Ga", 0.8333, 0.1667, 0.1174], ["N", 0.1667, 0.6667, 0.1318], ["N", 0.3333, 1.0, 0.1318], ["N", 0.1667, 0.1667, 0.1318], ["N", 0.3333, 0.5, 0.1318], ["N", 0.5, 0.8333, 0.1318], ["N", 0.5, 0.3333, 0.1318], ["N", 0.6667, 0.6667, 0.1318], ["N", 0.8333, 1.0, 0.1318], ["N", 0.6667, 0.1667, 0.1318], ["N", 0.8333, 0.5, 0.1318], ["N", 0.0, 0.8333, 0.1318], ["N", 1.0, 0.3333, 0.1318], ["Ga", 0.1667, 0.6667, 0.176], ["Ga", 0.3333, 1.0, 0.176], ["Ga", 0.1667, 0.1667, 0.176], ["Ga", 0.3333, 0.5, 0.176], ["Ga", 0.5, 0.8333, 0.176], ["Ga", 0.5, 0.3333, 0.176], ["Ga", 0.6667, 0.6667, 0.176], ["Ga", 0.8333, 1.0, 0.176], ["Ga", 0.6667, 0.1667, 0.176], ["Ga", 0.8333, 0.5, 0.176], ["Ga", 0.0, 0.8333, 0.176], ["Ga", 1.0, 0.3333, 0.176], ["N", 0.0, 0.5, 0.1905], ["N", 0.1667, 0.8333, 0.1905], ["N", 0.0, 0.0, 0.1905], ["N", 0.1667, 0.3333, 0.1905], ["N", 0.3333, 0.6667, 0.1905], ["N", 0.3333, 0.1667, 0.1905], ["N", 0.5, 0.5, 0.1905], ["N", 0.6667, 0.8333, 0.1905], ["N", 0.5, 0.0, 0.1905], ["N", 0.6667, 0.3333, 0.1905], ["N", 0.8333, 0.6667, 0.1905], ["N", 0.8333, 0.1667, 0.1905], ["Ga", 0.0, 0.5, 0.2347], ["Ga", 0.1667, 0.8333, 0.2347], ["Ga", 0.0, 0.0, 0.2347], ["Ga", 0.1667, 0.3333, 0.2347], ["Ga", 0.3333, 0.6667, 0.2347], ["Ga", 0.3333, 0.1667, 0.2347], ["Ga", 0.5, 0.5, 0.2347], ["Ga", 0.6667, 0.8333, 0.2347], ["Ga", 0.5, 0.0, 0.2347], ["Ga", 0.6667, 0.3333, 0.2347], ["Ga", 0.8333, 0.6667, 0.2347], ["Ga", 0.8333, 0.1667, 0.2347], ["N", 0.1667, 0.6667, 0.2492], ["N", 0.3333, 1.0, 0.2492], ["N", 0.1667, 0.1667, 0.2492], ["N", 0.3333, 0.5, 0.2492], ["N", 0.5, 0.8333, 0.2492], ["N", 0.5, 0.3333, 0.2492], ["N", 0.6667, 0.6667, 0.2492], ["N", 0.8333, 1.0, 0.2492], ["N", 0.6667, 0.1667, 0.2492], ["N", 0.8333, 0.5, 0.2492], ["N", 0.0, 0.8333, 0.2492], ["N", 1.0, 0.3333, 0.2492], ["H", 0.3333, 1.0, 0.2722], ["H", 0.1667, 0.1667, 0.2722], ["H", 0.3333, 0.5, 0.2722], ["H", 0.5, 0.8333, 0.2722], ["H", 0.6667, 0.6667, 0.2722], ["H", 0.6667, 0.1667, 0.2722], ["H", 0.8333, 0.5, 0.2722], ["H", 0.0, 0.8333, 0.2722], ["H", 1.0, 0.3333, 0.2722], ["O", 0.9132, 0.4275, 0.8529], ["O", 0.2983, 0.7226, 0.8988], ["Ta", 0.9524, 0.8015, 0.8028], ["Zr", 0.3617, 0.846, 0.7012], ["O", 0.2348, 0.2078, 0.8377], ["Ta", 0.5671, 0.556, 0.8872], ["O", 0.1673, 0.3013, 0.9614], ["O", 0.1796, 0.9445, 0.9041], ["O", 0.8197, 0.3496, 0.7892], ["O", 0.3393, 0.1839, 0.6767], ["O", 0.2757, 0.5213, 0.8479], ["O", 0.5201, 0.0999, 0.9108], ["O", 0.3454, 0.0697, 0.8573], ["O", 0.8348, 0.1502, 0.6738], ["Zr", 0.7412, 0.8731, 0.7655], ["O", 0.379, 0.7011, 0.675], ["O", 0.5473, 0.7101, 0.8704], ["O", 0.6394, 0.3128, 0.6761], ["O", 0.5028, 0.0223, 0.6773], ["O", 0.9672, 0.9513, 0.8868], ["Zr", 0.1705, 0.0016, 0.7043], ["Ta", 0.8022, 0.4735, 0.9319], ["O", 0.9793, 0.644, 0.9128], ["Ta", 0.4258, 0.2627, 0.8232], ["Zr", 0.3394, 0.013, 0.9358], ["O", 0.3665, 0.8205, 0.7861], ["O", 0.1017, 0.4319, 0.9077], ["O", 0.8478, 0.6378, 0.8243], ["Ta", 0.3571, 0.6787, 0.7641], ["O", 0.5369, 0.6757, 0.7735], ["Zr", 0.2303, 0.3634, 0.9221], ["O", 0.3476, 0.3532, 0.7936], ["O", 0.9089, 0.9526, 0.7947], ["O", 0.8324, 0.0803, 0.9069], ["O", 0.0257, 0.515, 0.6739], ["Zr", 0.8308, 0.2197, 0.7599], ["Zr", 0.861, 0.0931, 0.8221], ["O", 0.5926, 0.4074, 0.7974], ["O", 0.9879, 0.3401, 0.7329], ["O", 0.493, 0.43, 0.8558], ["Zr", 0.9636, 0.8223, 0.9247], ["O", 0.6346, 0.5688, 0.7267], ["Ta", 0.6598, 0.0322, 0.9356], ["Ta", 0.317, 0.3357, 0.7022], ["O", 0.204, 0.7246, 0.8415], ["O", 0.2781, 0.6133, 0.9593], ["Zr", 0.8485, 0.0065, 0.6949], ["O", 0.0126, 0.8515, 0.7259], ["Zr", 0.1452, 0.6244, 0.9312], ["O", 0.9998, 0.243, 0.7926], ["O", 0.5914, 0.9301, 0.8955], ["O", 0.3519, 0.0145, 0.7219], ["Zr", 0.777, 0.4262, 0.824], ["Zr", 0.9226, 0.2973, 0.8812], ["Ta", 0.3481, 0.7091, 0.86], ["O", 0.2282, 0.6771, 0.7319], ["Zr", 0.5478, 0.6781, 0.7013], ["O", 0.7925, 0.1695, 0.9604], ["Ta", 0.1591, 0.0531, 0.871], ["O", 0.7462, 0.7439, 0.9052], ["O", 0.1838, 0.8218, 0.9563], ["O", 0.4809, 0.4977, 0.6753], ["O", 0.185, 0.1753, 0.723], ["O", 0.3367, 0.1546, 0.9594], ["O", 0.719, 0.0307, 0.7874], ["O", 0.7993, 0.3231, 0.911], ["O", 0.8422, 0.0523, 0.7381], ["O", 0.0145, 0.0035, 0.6745], ["O", 0.9937, 0.9528, 0.957], ["Ta", 0.5306, 0.1923, 0.7068], ["O", 0.0899, 0.9209, 0.8346], ["O", 0.4361, 0.4963, 0.9176], ["O", 0.8881, 0.5496, 0.7313], ["O", 0.7809, 0.9063, 0.8444], ["O", 0.836, 0.6572, 0.9562], ["O", 0.5952, 0.2634, 0.8427], ["O", 0.4896, 0.9897, 0.9609], ["O", 0.468, 0.3077, 0.7281], ["O", 0.6684, 0.3679, 0.9609], ["O", 0.023, 0.2321, 0.8506], ["O", 0.7488, 0.814, 0.7208], ["Zr", 0.5145, 0.4717, 0.7642], ["Zr", 0.5499, 0.0814, 0.8665], ["O", 0.4953, 0.8024, 0.7282], ["O", 0.456, 0.9036, 0.8423], ["O", 0.1925, 0.3408, 0.6749], ["O", 0.6736, 0.8426, 0.672], ["Zr", 0.0395, 0.5181, 0.7165], ["Ta", 0.7473, 0.897, 0.885], ["Ta", 0.838, 0.682, 0.7208], ["O", 0.3696, 0.4941, 0.7294], ["O", 0.6602, 0.1932, 0.7326], ["O", 0.6878, 0.4916, 0.9019], ["O", 0.1976, 0.8506, 0.6767], ["Zr", 0.1813, 0.3564, 0.8169], ["O", 0.209, 0.2062, 0.8973], ["O", 0.3817, 0.1063, 0.7998], ["O", 0.6583, 0.8825, 0.9557], ["Zr", 0.2745, 0.9023, 0.8166], ["O", 0.7498, 0.1418, 0.8531], ["O", 0.9721, 0.4973, 0.9589], ["O", 0.2372, 0.5233, 0.7856], ["O", 0.83, 0.6745, 0.6783], ["O", 0.1055, 0.8041, 0.7859], ["O", 0.8138, 0.7236, 0.7684]]}, "definitions": "The barrier for holes is the channel's valence edge less the insulator's, and that for electrons is the insulator's conduction edge less the channel's. By our own rule, the glass's valence edge passes over one filled level for every 20 anions, which in oxides usually puts it 0.2 to 0.7 eV under the highest, and with nitrogen can put it further. Its conduction edge passes over up to as many empty levels that are spread over fewer than ten atoms.", "run_times": ["r²SCAN and HSE06 on the channel's crystal (4 atoms): 11 s on 16 vCPUs (Intel Xeon).", "melt, quench and vibrations of the glass with PET-MAD, 6 runs (96 atoms): 2,016 to 2,925 s each on 4 vCPUs (AMD EPYC).", "r²SCAN relaxation of the glass in the DFT code, 6 runs (96 atoms): 234 to 653 s each on 16 vCPUs (AMD EPYC, Intel Xeon).", "levels of the glass in the DFT code, once with HSE06 and twice with dielectric-dependent PBE0, 6 runs (96 atoms): 194 to 673 s each on 16 vCPUs (AMD EPYC, Intel Xeon).", "melt and quench of the insulator on the channel with PET-MAD, 10 runs (273 atoms): 609 to 1,527 s each on 16 vCPUs (AMD EPYC, Intel Xeon).", "r²SCAN relaxation of the stack in the DFT code, 10 runs (363 atoms): 343 to 1,102 s each on 16 vCPUs (AMD EPYC, Intel Xeon)."]}